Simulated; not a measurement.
{"defect": "a dangling bond on Si, backed by two C and one N", "passivant": "NH₂", "place": "0.7 Å into the 4H-SiC from interface 1, 4H-SiC(11-20) under nitrided SiO₂", "stack": "nitrided SiO₂ on 4H-SiC(11-20)", "series": ["one dangling bond's passivants (at H162, a dangling bond on Si, backed by two C and one N) in a stack of nitrided SiO₂ on 4H-SiC(11-20), by the passivant", "NH₂ on the dangling bonds in a stack of nitrided SiO₂ on 4H-SiC(11-20)"], "model": "The clean cell has 251 atoms and is 10.7 × 10.1 Å in the plane. It repeats 15 Å of 4H-SiC and 12 Å of amorphous SiO₂, with no vacuum. In the plane the 4H-SiC has r²SCAN's lattice constant (a = 3.078 Å). The film is one small, fully bonded network of about 2.3 g/cm³, which stands in for the glass. Each face has seven Si–O and one C–Si bonds to the film, with six threefold N atoms in place of C. The cell is one of 48 networks that were annealed by switching bonds under a model of springs, with four H atoms on chosen sorts of site. The learned potential PET-MAD relaxed the lowest, and r²SCAN chose among eight for a low energy, a clean gap, a small field in the channel and a usual density. The cell was aged until 47 anneals and pushes with PET-MAD proposed nothing that r²SCAN put 0.01 eV lower. r²SCAN then relaxed its atoms and its period. A real interface has many local structures, and this is only one.", "method": "Plane-wave PAW DFT in our DFT code, with waves that fade out about a cutoff of 510 eV and end at 561, the one k-point (¼, ¼, ¼) and 0.01 eV of Gaussian smearing. The meta-GGA r²SCAN and the screened hybrid HSE06 each relaxed all the atoms, at a fixed lattice. The learned potential PET-MAD, which knows no charge, relaxed 11 starts of the bare defect and 62 with the passivant, and proposed their forms. Rough neutral single points, and then the relaxed states' orbitals, suggested which charges could be stable with the Fermi level between about -1.6 and 4.7 eV on HSE06's scale below. No charge past ±4 was tried, nor past ±2 in a cell that differs from the clean one only by an O atom or an added H. r²SCAN relaxed the likeliest forms, and any that were built by rule, with the charge +1, 0 or −1 when bare and +2, +1 or 0 with the passivant. In each charge that the passivated one held, it also relaxed any new form among the lowest two that another learned potential found from those forms and 32 or more distortions. For the passivated defect that search had two rounds, whose starts and forms are counted together, repeats included. The second had more and other distortions, and handed up to twice as many forms to r²SCAN. HSE06 relaxed the lowest of them, and further starts. Each charge's lowest state was then solved again with a free spin and a search for lower electronic states. A charge counts only if it stays at the defect, and its periodic images are removed by this study's own solution of Komsa and Pasquarello's model for layered dielectrics. The single points are only of the charges that HSE06 holds. So small a cell can't show a shallow level. A layer's band edges are calculated apart, in the same functional on a k-mesh, and lined up by the potential at its inner atoms. They are the bulk material's, and lack a thin layer's confinement, though a monolayer's are those of the lone sheet. A crystal's have r²SCAN's shift from spin–orbit coupling, which nothing else has, and a glass's lie in the tails of its bands. No energy has vibrations or temperature.", "known_errors": "Against 10 measured activation energies of H₂'s reaction with dangling bonds and of the H's loss, with zero-point terms, HSE06 was 0.35 eV off on average (16% of their size). That missed our marks, but beat predicting no change between like cases. The others' mean misses were: HISS 0.36 eV (17%), r²SCAN 0.39 eV (18%). At the Si and Ge of a channel, its barriers counted from H₂ in the gas were on average 0.33 eV too low (21%), and its energies to free an H atom 0.48 eV too high (18%). Some of the measured barriers count from H₂ dissolved in the oxide, which could move that first error by 0.1 eV (6%) either way. Those are all in Si, SiGe, SiC or SiO₂, and no other material's, passivant's or step's energy was checked. r²SCAN's anharmonic X–H stretches were on average 2.6% from 12 measured ones, some of them on free surfaces. That failed our check, as it did no better between like cases than predicting no change. Against 10 measured levels of dangling bonds at Si and SiC under SiO₂, HSE06 was 0.58 eV off on average (28% of the gap). That failed our check, as it did no better between like cases than predicting no change. On Si its +1/0 levels were on average 0.31 eV too low (28%), and its 0/−1 levels 0.13 eV too high (12%). On SiC those of a C adatom over a second-layer C, which may not be the measured centre, were 2.01 eV too high (62%). On the hollow site, which was tried afterwards, its +1/0 level was 0.43 eV too low (13%), and its 0/−1 level 0.92 eV too high (28%). Against 46 measured levels of main-group defects in bulk crystals, placed in the middle of such stacks' channels, HSE06 gave a value for 43, and was 0.13 eV off on average (7% of the gap). That missed our marks, but beat predicting no change between like cases. Against 24 measured levels of transition metals placed likewise, HSE06 was 0.18 eV off on average (13% of the gap). That passed our check. Against 9 measured levels in insulators, which are less surely assigned, HSE06 gave a value for 7, and was 0.54 eV off on average (8% of the insulator's calculated gap), mostly too low. That missed our marks, but beat predicting no change between like cases. Against 36 measured valence offsets at insulators, HSE06 was 0.73 eV off on average (36% of their size), mostly too low. That missed our marks, but beat predicting no change between like cases. HSE06's isotropic hyperfine couplings were a median of 22% from 9 measured ones. That missed our marks, but beat predicting no change between like cases. A 4×4 k-mesh moved r²SCAN's formation energies of seven defects by up to 0.03 eV (about 1%) in a stack on Si that is 12 Å wide, and a Si vacancy's by 0.18 eV (about 5%) in one of 11 Å. The search for forms had one round unless the method says two, and it can miss a lower one, above all in a glass. After one round, a harder search put some charge over 0.1 eV lower in r²SCAN in 18 of 70 random defects, by 0.55 eV on average (19% of those formation energies) and up to 1.3. After two, a third round did so in 8 of 50 others, by 0.47 eV on average (23% of those formation energies) and up to 1.0. A state with fewer than two unpaired electrons had our DFT code's light search for lower electronic states, and its standard one lowered none of 180 such states. In 139 defects, VASP's r²SCAN levels on the same structures differed by 0.02 eV on average (0.8% of the first layer's HSE06 gap). In 73 cases drawn at random, a wider search from another seed found a passivated form over 0.1 eV lower in r²SCAN for 21, by up to 3.44 eV (74% of its binding energy). In 69 cases, VASP's r²SCAN binding energy on the same structures differed by 0.03 eV on average (0.5%).", "notes": ["The stack was built round an H atom at this site, so a larger passivant may have less room than one that was there as the insulator grew.", "In each charge the search preferred forms in which the passivant stays as a cap on that atom. One with other bonds can be lower.", "With the passivant: None of the other charges that were tried gave HSE06 a deep level in that range. This cell can't show a shallow level.", "With the passivant: The defect may have further levels in its own layer's wider gap, since a charge whose orbital lies in the bands of 4H-SiC can't be kept on it here.", "With the passivant: In charge 0 it lies 0.7 Å into the amorphous SiO₂ from interface 1, 4H-SiC(11-20) under nitrided SiO₂."], "conventions": "Edges, levels and orbitals count from each functional's own valence edge of 4H-SiC, where that layer comes nearest to the bare defect. A built-in field makes that edge vary with depth, which moves any energy that changes the charge. A binding energy is what it takes to remove the passivant, and a reaction energy is negative where passivation gives energy off. An energy at an edge or at mid-gap has the Fermi level there in 4H-SiC, and each defect in its lowest held charge. Atoms keep their numbers in the clean stack, added ones follow those, and z runs across the layers. Each near atom is at its periodic image nearest the defect, so a bond may cross the cell's edge. An IAO charge is an atom's charge in our DFT code's intrinsic atomic orbitals.", "band_edges_eV": {"HSE06": {"4H-SiC": {"valence": 0.0, "conduction": 3.13}, "amorphous SiO₂": {"valence": -2.53, "conduction": 4.94}}, "HISS": {"4H-SiC": {"valence": 0.0, "conduction": 3.67}, "amorphous SiO₂": {"valence": -2.92, "conduction": 5.62}}, "TASK": {"4H-SiC": {"valence": 0.0, "conduction": 2.96}, "amorphous SiO₂": {"valence": -2.37, "conduction": 6.13}}, "r²SCAN": {"4H-SiC": {"valence": 0.0, "conduction": 2.6}, "amorphous SiO₂": {"valence": -2.12, "conduction": 4.24}}, "G₀W₀ from HSE06, in the bulk crystal, on HSE06's scale, with no like correction to the defect's levels": {"known_error": "G₀W₀'s edges aren't shown to be better than the hybrids'. It has no vertex terms or vibrations, its gap of Si is 1.41 eV, or 26% over the 1.12 measured at room temperature, and a start from r²SCAN made seven crystals' gaps 6 to 15% narrower.", "4H-SiC": {"valence": -0.68, "conduction": 3.01}}}, "binding_energy_eV": {"against a free NH₂ radical": {"with both in charge 0": {"HSE06": 4.47, "HISS": 4.6, "r²SCAN": 4.54}, "at the valence edge": {"HSE06": 3.08, "HISS": 2.97, "r²SCAN": 3.63}, "at mid-gap": {"HSE06": 4.47, "HISS": 4.6, "r²SCAN": 4.54}, "at the conduction edge": {"HSE06": 4.09, "HISS": 4.15, "r²SCAN": 4.3}}}, "reaction_energy_at_mid-gap_eV": {"exchanging atoms with N₂ molecules and H₂ molecules": {"HSE06": -2.99, "HISS": -3.25, "r²SCAN": -3.06}, "from NH₃, giving off 1/2 H₂": {"HSE06": -1.87, "HISS": -2.03, "r²SCAN": -2.07}}, "effect on the gap of 4H-SiC": {"bare, it has a deep level in the gap; with the passivant, it is neutral across the gap": ["HSE06", "HISS", "r²SCAN"]}, "lowest_held_charges_as_the_Fermi_level_rises_through_that_gap": {"bare": {"HSE06": ["+1", "0", "−1"], "HISS": ["+1", "0", "−1"], "TASK": ["+1", "0", "−1"], "r²SCAN": ["+1", "0", "−1"]}, "passivated": {"HSE06": ["0"], "HISS": ["0"], "r²SCAN": ["0"]}}, "charge_transition_levels_eV": {"bare": {"+1/0": {"HSE06": 1.39, "HISS": 1.64, "TASK": 1.03, "r²SCAN": 0.91}, "0/−1": {"HSE06": 2.76, "HISS": 3.22, "TASK": 2.59, "r²SCAN": 2.37}}, "passivated": "No deep level was found."}, "agreement_of_the_functionals": {"spread_of_the_binding_energy_at_mid-gap": "0.13 eV, or 3% of HSE06's binding energy", "all_give_the_reaction_with_the_elements_one_sign": true, "all_give_one_effect_on_the_gap": true}, "bare_at_mid-gap_in_HSE06": [{"charge": "0", "net_spin_moment_mu_B": 1, "atoms": [{"atom": "Si157", "bonds_angstrom": {"N148": 1.772, "C144": 1.898, "C158": 1.91}, "bond_angles_degrees": [102.7, 110.5, 115.6], "iao_charge": 0.87, "iao_charge_in_the_clean_stack": 1.03}], "largest_move_of_a_host_atom_angstrom": {"within 5 Å": 0.01, "beyond": 0.01}, "hirshfeld_spins": {"Si157": 0.61}, "hyperfine_couplings_MHz": [{"atom": "Si157", "isotope": "Si-29", "isotropic": -701.7, "principal_values": [-840.3, -632.7, -632.1]}, {"atom": "C158", "isotope": "C-13", "isotropic": 38.6, "principal_values": [33.1, 33.5, 49.3]}, {"atom": "C144", "isotope": "C-13", "isotropic": 34.0, "principal_values": [28.1, 28.3, 45.7]}, {"atom": "Si139", "isotope": "Si-29", "isotropic": -28.0, "principal_values": [-33.5, -25.5, -25.0]}], "localised_orbitals": [{"eV": 0.8, "spin": "up", "filling": 1.0, "share_on_the_near_atoms": 0.87, "largest_shares": {"Si157": 0.52, "C144": 0.08}}, {"eV": 3.34, "spin": "down", "filling": 0.0, "share_on_the_near_atoms": 0.81, "largest_shares": {"Si157": 0.48}}], "included_correction_for_periodic_images_eV": 0.0}], "passivated_in_HSE06": [{"charge": "0", "net_spin_moment_mu_B": 0, "atoms": [{"atom": "N252", "bonds_angstrom": {"H253": 1.004, "H254": 1.005, "Si157": 1.685}, "bond_angles_degrees": [112.0, 120.5, 121.8], "iao_charge": -0.93}, {"atom": "H253", "bonds_angstrom": {"N252": 1.004}, "iao_charge": 0.3}, {"atom": "H254", "bonds_angstrom": {"N252": 1.005}, "iao_charge": 0.32}, {"atom": "Si157", "bonds_angstrom": {"N252": 1.685, "N148": 1.767, "C158": 1.898, "C144": 1.909}, "bond_angles_degrees": [100.9, 106.5, 106.6, 109.4, 116.8, 117.1], "iao_charge": 1.3, "iao_charge_in_the_clean_stack": 1.03}], "new_bonds_angstrom": {"Si157–N252": 1.69, "N252–H253": 1.0, "N252–H254": 1.0}, "largest_move_of_a_host_atom_angstrom": {"within 5 Å": 0.17, "beyond": 0.08}, "included_correction_for_periodic_images_eV": 0.0, "near_atoms_angstrom": {"N252": [0.05, -0.02, 0.19], "H253": [-0.09, -1.0, 0.4], "H254": [-0.53, 0.57, 0.75], "Si157": [0.57, 0.45, -1.34], "N148": [2.14, -0.34, -1.6], "C158": [0.56, 2.35, -1.35], "C144": [-0.41, -0.2, -2.84], "O228": [-2.17, -0.99, 1.96], "O198": [-2.16, -2.32, -0.27], "N160": [0.57, -2.83, -1.54], "O243": [-1.98, 2.62, -0.09], "Si147": [2.17, -2.08, -1.33], "O194": [1.09, 2.78, 1.51], "O220": [-2.06, 1.6, 2.3], "Si188": [-2.15, -2.44, 1.31], "Si143": [-0.36, -2.1, -2.88], "O224": [-0.74, -3.07, 1.73], "O230": [2.66, -2.49, 0.2], "Si183": [-2.69, 0.22, 2.85], "Si169": [-2.73, 2.69, 1.32], "Si129": [3.11, 0.38, -2.9], "Si139": [1.4, 2.95, -2.94], "Si125": [0.48, 0.41, -4.42]}}], "hydrogen's_vibrations_in_r²SCAN": {"charge": "0", "stretches_with_only_that_bond's_atoms_moving_per_cm": [{"bond": "N252–H254", "length_angstrom": 1.006, "with_H": {"harmonic": 3629, "anharmonic_fundamental": 3487}, "with_D": {"harmonic": 2651, "anharmonic_fundamental": 2575}}]}, "charges_tried_and_not_held_with_the_passivant": {"HSE06": {"+1": "a hole lay in the stack's own filled states, wholly or in part"}, "r²SCAN": {"+2": "a hole lay in the stack's own filled states, wholly or in part", "+1": "a hole lay in the stack's own filled states, wholly or in part"}}, "run_times": ["r²SCAN relaxation in our DFT code, 5 runs (250 to 251 atoms): 35 to 117 s each on 16 vCPUs (AMD EPYC, Intel Xeon).", "search of the defect's forms with the learned potential PET-MAD, 3 runs (250 to 253 atoms): 358 to 850 s each on 16 vCPUs (AMD EPYC, Intel Xeon).", "r²SCAN single point with a search for lower states in our DFT code, 4 runs (250 to 251 atoms): 76 to 126 s each on 16 vCPUs (AMD EPYC, Intel Xeon).", "r²SCAN rough single points on the proposed forms in our DFT code, 5 runs (250 to 253 atoms): 41 to 86 s each on 16 vCPUs (AMD EPYC 9755, Intel Xeon, Intel Xeon 6975P-C).", "HSE06 relaxation in our DFT code (251 atoms): 246 s on 16 vCPUs (AMD EPYC).", "HSE06 single point with a search for lower states in our DFT code, 4 runs (250 to 251 atoms): 25 to 31 s each on one H200.", "HSE06 relaxation in our DFT code, 3 runs (250 atoms): 13 to 21 s each on one H200.", "HISS single point with a search for lower states in our DFT code, 4 runs (250 to 251 atoms): 41 to 48 s each on one H200.", "TASK single point with a search for lower states in our DFT code, 4 runs (250 to 251 atoms): 71 to 186 s each on 16 vCPUs (AMD EPYC, Intel Xeon).", "r²SCAN relaxation in our DFT code, 11 runs (253 atoms): 9 to 17 s each on one H100.", "relaxations with a learned potential, and not DFT, 2 runs (253 atoms): 4 to 16 s each on one shared H100.", "r²SCAN single point with a search for lower states in our DFT code (253 atoms): 10 s on one H100.", "HSE06 relaxation in our DFT code, 2 runs (253 atoms): 13 to 35 s each on one H100.", "HSE06 single point with a search for lower states in our DFT code (253 atoms): 29 s on one H100.", "HISS single point with a search for lower states in our DFT code (253 atoms): 41 s on one H100.", "r²SCAN displacements of hydrogen in our DFT code (253 atoms): 235 s on 16 vCPUs (Intel Xeon 6975P-C)."]}